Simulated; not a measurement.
{"formula": "Ti3CrIr2", "space_group": "P4/mmm", "property": "electric field gradients and quadrupole couplings", "method": {"name": "r²SCAN", "program": "dft", "known_error": "These runs use the DFT code's usual PAW data, as the ground state did."}, "notes": ["The gradients are for atoms at rest. Vzz is the tensor's principal value of largest size. A coupling is the size of eQVzz/h, for the isotope's tabulated quadrupole moment Q (Stone, IAEA, INDC(NDS)-0833, 2021). A site's number counts its element's sites in the structure's order.", "Spin–orbit coupling is left out, which can move the gradients at and beside Ir. In our tests it moved some heavy elements' by next to nothing, and Bi's in Bi₂Se₃ by over half.", "The gradients are those of the magnetic state, whose order, uneven filling of the orbitals or slight distortion can give a site a gradient or an asymmetry that the structure's symmetry forbids. Where it makes a site's atoms differ, the largest is given. An NQR line leaves out the hyperfine field of that order, which would split it.", "The remaining notes are on the crystal's structure and ground state.", "r²SCAN puts the magnetic metals Cr, Fe and Co too low in energy beside many of their compounds, so one that has been made can seem unstable, most of all where that element is among its competing phases.", "r²SCAN can give a metal moments that are too large, or that the real one lacks, and can choose the wrong order."], "caution": "Some of these results are doubtful; see the notes after them.", "values": {"sites": {"Ti1": {"Vzz_1e21_V_per_m2": 1.24, "asymmetry": 0.0, "isotope": "49Ti", "quadrupole_coupling_size_MHz": 7.41, "highest_NQR_line_MHz": 1.59}, "Ti2": {"Vzz_1e21_V_per_m2": -0.24, "asymmetry": 0.0, "isotope": "49Ti", "quadrupole_coupling_size_MHz": 1.41, "highest_NQR_line_MHz": 0.302}, "Cr": {"Vzz_1e21_V_per_m2": 5.25, "asymmetry": 0.0, "isotope": "53Cr", "quadrupole_coupling_size_MHz": 19.0, "highest_NQR_line_MHz": 9.52}, "Ir": {"Vzz_1e21_V_per_m2": -12.9, "asymmetry": 0.0, "Vzz_axis": "along c", "isotope": "191Ir", "quadrupole_coupling_size_MHz": 254, "highest_NQR_line_MHz": 127}}}, "structure": {"cell": {"a": 3.063, "c": 9.252}, "sites": [["Ti", "1a", 0, 0, 0], ["Ti", "2g", 0, 0, 0.3444], ["Cr", "1d", 0.5, 0.5, 0.5], ["Ir", "2h", 0.5, 0.5, 0.1661]], "relaxed_in": "r²SCAN", "starting_structure": "a guess, made by putting other elements into a known structure and scaling its cell"}, "ground_state": {"method": "r²SCAN", "program": "dft", "energy_above_hull_meV_per_atom": 60, "magnetic_order": "ferromagnetic"}, "notes_on_the_results": {"notes": ["By Löwdin's projections in the DFT code, Ir's d orbitals hold 8.00 electrons, and dxy + dx²−y² − (dxz + dyz)/2 − dz² is +0.02, with z along the axis of Vzz. These counts move charge from anions to cations, so they compare only between sites with like neighbours, and to about 0.03 electron. A positive imbalance makes Vzz more positive, but uneven p orbitals, which aren't counted, often outweigh it.", "The gradient at Ir is less sure than the known error says.", "At Ti1, Ti2 and Cr, a coarser mesh of k-points may change the gradient by up to a quarter, or by 0.04 × 10²¹ V/m² where it is small.", "The remaining notes are on the crystal's structure and ground state.", "The crystal lies 60 meV per atom above another structure of this formula, one built by analogy with a form of Ti₃CrCo₂, in space group Cmmm."]}, "run_times": {"this_property": ["r²SCAN single point with electric field gradients (6 atoms, 4,332 k-points, spin-polarised): 4.8 min on 4 vCPUs (Intel Xeon).", "r²SCAN single point with electric field gradients on a coarser k-mesh as a check (6 atoms, 2,250 k-points, spin-polarised): 94 s on 4 vCPUs (Intel Xeon).", "r²SCAN single point (6 atoms, 1,024 k-points, spin-polarised): 81 s on 4 vCPUs (Intel Xeon).", "Together these used 31 vCPU-minutes."]}}